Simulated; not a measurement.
{"formula": "BaPdIn3", "space_group": "I4mm", "property": "plasma frequency and Fermi velocity", "method": {"name": "r²SCAN", "program": "The DFT code and BoltzTraP2 26.3.1", "known_error": "In our tests on 28 metals, its plasma frequencies missed the measured ones by 13% in the median and were mostly too high, most of all in the magnets Fe and FeSn, at 1.7 and 2.6 times the measured."}, "notes": ["BoltzTraP2 interpolated the bands from 351 irreducible k-points. The sums over the Fermi surface are at 300 K, without spin–orbit coupling. The plasma frequency is Drude's, unscreened. All electrons are taken to have one mean free path λ, which isn't calculated. Correlations that make electrons heavier are left out."], "structure": {"cell": {"a": 4.814, "c": 11.722}, "sites": [["Ba", "2a", 0, 0, 0], ["Pd", "2a", 0, 0, 0.3687], ["In", "2a", 0, 0, 0.5989], ["In", "4b", 0, 0.5, 0.2582]], "relaxed_in": "r²SCAN", "starting_structure": "a calculated one from the Open Quantum Materials Database"}, "values": {"plasma_frequency_eV": 4.96, "rms_fermi_velocity_1e5_m_per_s": 7.24, "resistivity_times_mean_free_path_1e-16_ohm_m2": 15.1, "lowest_plasma_frequency_eV": 4.35, "highest_plasma_frequency_eV": 5.24, "resistivity_times_mean_free_path_along_best_axis_1e-16_ohm_m2": 13.3, "resistivity_times_mean_free_path_along_worst_axis_1e-16_ohm_m2": 20.8}, "ground_state": {"method": "r²SCAN", "program": "dft", "energy_above_hull_meV_per_atom": 8, "magnetic_order": "none"}, "notes_on_the_results": {"notes": ["The plasma frequency is 5.24 eV in the ab plane and 4.35 along c, with a root mean square of 4.96. On their own k-mesh, these sums have 0.49 states per eV and atom at the Fermi level.", "The resistivity times λ is 13.3 × 10⁻¹⁶ Ω m² in the ab plane and 20.8 along c, with a harmonic mean of 15.1.", "The remaining notes are on the crystal's structure and ground state.", "Another structure of this formula, one from Alexandria in space group Cmcm, lies 7 meV per atom below the crystal."]}, "run_times": {"this_property": ["r²SCAN single point with band energies, 2 runs (5 atoms, 400 k-points): 12 s (bands at 60 k-points) and 19 s (bands at 153 k-points) on 4 vCPUs (AMD EPYC).", "r²SCAN single point with band energies, 3 runs (5 atoms, 400 k-points): from 8 s (bands at 351 k-points) to 15 s (bands at 320 k-points) on 16 vCPUs, summing to 37 s.", "BoltzTraP2, band interpolation and Boltzmann transport, 3 runs (5 atoms, 4 bands): from 9 s (60 irreducible k-points) to 11 s (351 irreducible k-points) on 4 vCPUs (AMD EPYC), summing to 29 s.", "Together these used 14 vCPU-minutes."]}}